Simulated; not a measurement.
{"formula": "SrPt5Au7", "space_group": "Imm2", "property": "orbital make-up of the electronic states", "method": {"name": "r²SCAN, with Löwdin's projections of the states", "program": "our DFT code", "known_error": "In our tests on 61 crystals, our DFT code and VASP agreed within 0.05 eV on a centre and 1 point on a share nine times in ten, but another choice of orbitals often changes a share by 10 to 60% of itself, and typically moves a centre by 0.1 eV, or by 0.3 for an early metal's d and 0.7 for a metal's p."}, "notes": ["Our DFT code projects the states on free atoms' orbitals, made orthogonal by Löwdin's method, and our own script averages over energy, so counts and shares are approximate.", "A shell's centre is the mean energy of the middle 80% of its filled states, over all its element's atoms, and its marks are the means around their 10% and 90% points. Its count includes its share of the bonds, so a formally empty shell has one too.", "Energies are from the Fermi level, and states are counted down to −12 eV. A shell may have gaps between its marks, so its centre is a mean and needn't be a level. Weight in a distant band can pull a mark far out, and the centre too.", "Densities of states are of both spins, and are converged to about 5%, except beside narrow peaks and in dips. Those at the Fermi level are averaged over about 0.1 eV, so beside a steep edge they take in its tail.", "The rest of the states lies in shells that aren't named, such as most elements' outer s, or in no orbital, as between the atoms. Most metals' empty p shells aren't projected on, so their neighbours' counts and shares take in part of that weight.", "The empty d shell of Sr is projected on for the shares, and not for the counts.", "The d shell of Sr is wide enough to take in part of the neighbours' states, so its weight at the Fermi level can be too high.", "These states are calculated without spin–orbit coupling, which would split Au 5d and Pt 5d."], "structure": {"cell": {"a": 5.491, "b": 9.327, "c": 9.311}, "sites": [["Sr", "2a", 0, 0, 0], ["Pt", "2b", 0, 0.5, 0.2627], ["Pt", "8e", 0.2501, 0.2478, 0.7525], ["Au", "2a", 0, 0, 0.3393], ["Au", "2a", 0, 0, 0.6662], ["Au", "2b", 0, 0.5, 0.7281], ["Au", "4d", 0, 0.2889, 0.5016], ["Au", "4d", 0, 0.343, 0.0013]], "relaxed_in": "r²SCAN", "starting_structure": "a calculated one from the Alexandria database"}, "values": {"filled_shells": {"Pt 5d": {"electrons_per_atom": 9.1, "centre_eV": -2.92, "lower_mark_eV": -5.7, "upper_mark_eV": -0.8}, "Au 5d": {"electrons_per_atom": 9.7, "centre_eV": -4.09, "lower_mark_eV": -5.9, "upper_mark_eV": -1.9}}, "states_at_the_fermi_level_per_eV_per_atom": 0.45, "mean_states_per_eV_per_atom_in_ranges_from_the_fermi_level": {"−1.5 to 0 eV": 0.91, "−0.3 to 0 eV": 0.5, "0 to 0.3 eV": 0.44, "0 to 1.5 eV": 0.32}, "shares_at_the_fermi_level_percent": {"Pt 5d": 55, "Au 5d": 16, "Sr 4d": 2, "the rest": 27}, "states_at_the_fermi_level_per_eV_per_atom_of_its_element": {"Sr 4d": 0.13, "Pt 5d": 0.64, "Au 5d": 0.13}}, "ground_state": {"method": "r²SCAN", "program": "our DFT code", "energy_above_hull_meV_per_atom": 39, "magnetic_order": "none"}, "notes_on_the_results": {"notes": ["Within 1.5 eV of the Fermi level the density of states, per eV and atom and averaged over about 0.1 eV, is highest (1.53) at the lower end of that range. Within 1.5 eV of the Fermi level it is lowest (0.23) at +1.40 eV."]}, "run_times": {"this_property": ["Our DFT code, r²SCAN single point with density of states, 2 runs (13 atoms, 8×8×8 k-mesh, 14×14×14 k-mesh for the density of states): 3.9 to 5.5 min each on 16 vCPUs (Intel Xeon).", "Of these, the runs added for the analysis of the shells (methods run: r²SCAN) used 62 vCPU-minutes.", "Of these, the runs added for the analysis of the Fermi level (methods run: r²SCAN) used 88 vCPU-minutes.", "A calculation may also rest on runs that weren't added for it."]}}